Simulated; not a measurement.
{"series": "Capture at the (+1/0) level of defects on a site of O in hexagonal La₂O₃", "what_changes": "the atom that is put in", "about": "These values are gathered from the members' own records, and the series may have further members that aren't given here. A pair of members is compared in the methods that have both. The methods disagree on it if two put it in opposite orders, each by more than any stated margin, and it's otherwise too close to tell if one is within that margin. Signs are counted likewise. A percentage is null where the mean size is within the margin. Agreement between methods doesn't show that they're right.", "quantities": [{"quantity": "the level above the valence band, in eV", "methods_and_checks": ["DFT, in supercells of 120 to 224 sites, with the screened hybrid HSE06, r²SCAN with 1/ε∞ of exact exchange (DD-r²SCAN), the middle-range hybrid HISS and plain r²SCAN. Each has its own band edges and its own curves, along the line between the two charges' minima. A small v is a vacancy. HSE06's levels passed their lab check, missing 55 measured ones, mostly in Si, Ge and GaN, by 0.13 eV on average (10% of the gap), while HISS's and r²SCAN's failed it. HSE06's differences within a host missed by 0.14 eV, nearly their own mean size, its only three in oxides were about 0.4 eV too shallow, and no gate oxide or silicon nitride was checked."], "members": [{"member": "v_O", "note": "It lies on site 1 of O's 2 kinds (6 La at a mean 2.73 Å in the crystal).", "HSE06": 4.13, "DD-r²SCAN": 4.65, "HISS": 4.69, "r²SCAN": 3.49}, {"member": "F_O", "note": "It lies on site 1 of O's 2 kinds (6 La at a mean 2.73 Å in the crystal). Its own record has further notes. The carrier lies on a few of the host's atoms, with much of it far from the defect. So this is probably the host's own polaron, held at most by the defect's charge and strain.", "HSE06": 4.87, "DD-r²SCAN": 5.39, "HISS": 5.54, "r²SCAN": 4.1}], "agreement": {"margin": 0.03, "all methods": {"on_each_member's_sign": {"agree": 2, "disagree": 0}, "on_each_pair's_order": {"agree": 1, "disagree": 0}}, "DD-r²SCAN against HSE06": {"on_each_member's_sign": {"agree": 2, "disagree": 0}, "on_each_pair's_order": {"agree": 1, "disagree": 0}, "mean_difference": 0.52, "mean_absolute_difference_as_percent_of_the_mean_size": 11.6, "mean_absolute_difference_in_changes_between_members_as_percent_of_their_mean_size": 0.0}, "HISS against HSE06": {"on_each_member's_sign": {"agree": 2, "disagree": 0}, "on_each_pair's_order": {"agree": 1, "disagree": 0}, "mean_difference": 0.615, "mean_absolute_difference_as_percent_of_the_mean_size": 13.7, "mean_absolute_difference_in_changes_between_members_as_percent_of_their_mean_size": 14.9}, "r²SCAN against HSE06": {"on_each_member's_sign": {"agree": 2, "disagree": 0}, "on_each_pair's_order": {"agree": 1, "disagree": 0}, "mean_difference": -0.705, "mean_absolute_difference_as_percent_of_the_mean_size": 15.7, "mean_absolute_difference_in_changes_between_members_as_percent_of_their_mean_size": 17.6}}}, {"quantity": "the mean of the two charges' relaxation energies, in eV", "methods_and_checks": ["DFT, in supercells of 120 to 224 sites, with the screened hybrid HSE06, r²SCAN with 1/ε∞ of exact exchange (DD-r²SCAN), the middle-range hybrid HISS and plain r²SCAN. Each has its own band edges and its own curves, along the line between the two charges' minima. A small v is a vacancy. These missed their lab check: 20 in HSE06, mostly in GaN, were too large by 0.17 eV on average (53% of their mean), as an offset and not a factor, though changes within a host were good to 28%."], "members": [{"member": "v_O", "note": "It lies on site 1 of O's 2 kinds (6 La at a mean 2.73 Å in the crystal).", "HSE06": 0.65, "DD-r²SCAN": 0.66, "HISS": 0.68, "r²SCAN": 0.59}, {"member": "F_O", "note": "It lies on site 1 of O's 2 kinds (6 La at a mean 2.73 Å in the crystal). Its own record has further notes. The carrier lies on a few of the host's atoms, with much of it far from the defect. So this is probably the host's own polaron, held at most by the defect's charge and strain. HSE06's, DD-r²SCAN's, HISS's and r²SCAN's rest on an extended curve.", "HSE06": 0.94, "DD-r²SCAN": 1.0, "HISS": 1.0, "r²SCAN": 0.75}], "agreement": {"margin": 0.03, "all methods": {"on_each_member's_sign": {"agree": 2, "disagree": 0}, "on_each_pair's_order": {"agree": 1, "disagree": 0}}, "DD-r²SCAN against HSE06": {"on_each_member's_sign": {"agree": 2, "disagree": 0}, "on_each_pair's_order": {"agree": 1, "disagree": 0}, "mean_difference": 0.035, "mean_absolute_difference_as_percent_of_the_mean_size": 4.4, "mean_absolute_difference_in_changes_between_members_as_percent_of_their_mean_size": 17.2}, "HISS against HSE06": {"on_each_member's_sign": {"agree": 2, "disagree": 0}, "on_each_pair's_order": {"agree": 1, "disagree": 0}, "mean_difference": 0.045, "mean_absolute_difference_as_percent_of_the_mean_size": 5.7, "mean_absolute_difference_in_changes_between_members_as_percent_of_their_mean_size": 10.3}, "r²SCAN against HSE06": {"on_each_member's_sign": {"agree": 2, "disagree": 0}, "on_each_pair's_order": {"agree": 1, "disagree": 0}, "mean_difference": -0.125, "mean_absolute_difference_as_percent_of_the_mean_size": 15.7, "mean_absolute_difference_in_changes_between_members_as_percent_of_their_mean_size": 44.8}}}, {"quantity": "the classical barrier to capturing an electron, in eV, where the level is in the gap and the curves give one under 2.5", "methods_and_checks": ["DFT, in supercells of 120 to 224 sites, with the screened hybrid HSE06, r²SCAN with 1/ε∞ of exact exchange (DD-r²SCAN), the middle-range hybrid HISS and plain r²SCAN. Each has its own band edges and its own curves, along the line between the two charges' minima. A small v is a vacancy. These missed their lab check: half of 16 in HSE06 were 0.12 to 2.3 eV where the measured activation energy is under 0.09, so a high one doesn't show that the real capture is slow."], "members": [{"member": "v_O", "note": "It lies on site 1 of O's 2 kinds (6 La at a mean 2.73 Å in the crystal).", "HSE06": 0.09, "r²SCAN": 0.01}, {"member": "F_O", "note": "It lies on site 1 of O's 2 kinds (6 La at a mean 2.73 Å in the crystal). Its own record has further notes. The carrier lies on a few of the host's atoms, with much of it far from the defect. So this is probably the host's own polaron, held at most by the defect's charge and strain. HSE06's, DD-r²SCAN's, HISS's and r²SCAN's rest on an extended curve.", "HSE06": 0.08, "DD-r²SCAN": 0.02, "HISS": 0.09}]}]}